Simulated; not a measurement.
{"formula": "Li3Ce2ScSe6", "space_group": "C2/m", "property": "electric field gradients and quadrupole couplings", "method": {"name": "r²SCAN", "program": "dft", "known_error": "In our tests on 74 crystals, none a known magnet or with a U, 83 quadrupole couplings lay typically 10% from the measured ones, but small ones can be far off, and in four salts with nearly degenerate d orbitals Fe's Mössbauer splittings were mostly 1.6 to 3 times too large."}, "notes": ["The gradients are for atoms at rest. Vzz is the tensor's principal value of largest size. A coupling is the size of eQVzz/h, for the isotope's tabulated quadrupole moment Q (Stone, IAEA, INDC(NDS)-0833, 2021). A site's number counts its element's sites in the structure's order.", "Spin–orbit coupling is left out, which can move the gradients at and beside Ce. In our tests it moved some heavy elements' by next to nothing, and Bi's in Bi₂Se₃ by over half.", "The gradients are those of the magnetic state, whose order, uneven filling of the orbitals or slight distortion can give a site a gradient or an asymmetry that the structure's symmetry forbids. Where it makes a site's atoms differ, the largest is given. An NQR line leaves out the hyperfine field of that order, which would split it.", "The remaining notes are on the crystal's structure and ground state.", "r²SCAN leaves the 4f electron of trivalent Ce at the Fermi level, which can make an insulator a metal. A partly filled 4f shell has several states in r²SCAN, and a calculation can end in one that is up to 0.1 eV per atom above the lowest.", "Beside the open 4f shell of trivalent Ce, Eu or Yb, the gap in r²SCAN usually opens at the 4f levels, and was 4 to 8 times too narrow in our tests on five oxides.", "r²SCAN can choose the wrong magnetic order, or give one to a crystal that really has none."], "caution": "The crystal's structure or ground state is in some doubt; see the notes after the results.", "structure": {"cell": {"a": 7.147, "b": 12.445, "c": 6.873, "beta": 109.62}, "sites": [["Li", "2a", 0, 0, 0], ["Li", "4g", 0, 0.3495, 0], ["Ce", "4h", 0, 0.1682, 0.5], ["Sc", "2d", 0, 0.5, 0.5], ["Se", "4i", 0.267, 0, 0.7472], ["Se", "8j", 0.2374, 0.3449, 0.7525]], "relaxed_in": "r²SCAN", "starting_structure": "a calculated one from the Alexandria database"}, "values": {"sites": {"Li1": {"Vzz_1e21_V_per_m2": 0.061, "asymmetry": 0.14, "isotope": "7Li", "quadrupole_coupling_size_MHz": 0.059, "highest_NQR_line_MHz": 0.03}, "Li2": {"Vzz_1e21_V_per_m2": -0.046, "asymmetry": 0.11, "isotope": "7Li", "quadrupole_coupling_size_MHz": 0.044, "highest_NQR_line_MHz": 0.022}, "Ce": {"Vzz_1e21_V_per_m2": null}, "Sc": {"Vzz_1e21_V_per_m2": -0.18, "asymmetry": 0.48, "Vzz_axis": "at 57° to its shortest bond (to Se)", "isotope": "45Sc", "quadrupole_coupling_size_MHz": 0.957, "highest_NQR_line_MHz": 0.2}, "Se1": {"Vzz_1e21_V_per_m2": 4.13, "asymmetry": 0.03}, "Se2": {"Vzz_1e21_V_per_m2": 4.16, "asymmetry": 0.09}}}, "ground_state": {"method": "r²SCAN", "program": "dft", "energy_above_hull_meV_per_atom": 18, "magnetic_order": "antiferromagnetic", "kind_of_order_is_decided_in_this_method": false}, "notes_on_the_results": {"notes": ["In 10²¹ V/m², Vzz comes out as +3.07 (asymmetry 0.09) at Ce. That isn't given as a value, since the f shell may be partly filled, and this calculation can't be relied on for which of its orbitals are filled.", "The remaining notes are on the crystal's structure and ground state.", "The magnetic order is undecided, since the lowest states are too close to rank with confidence.", "The gap depends on the order: in r²SCAN and on the same k-points, another state, with a net moment of 2.0 μB per formula unit, has a gap that is 0.10 eV narrower."]}, "run_times": {"this_property": ["r²SCAN single point with electric field gradients (12 atoms, 135 k-points, spin-polarised): 1.9 min on 16 vCPUs (Intel Xeon)."]}}